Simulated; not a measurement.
{"formula": "Cu2ZrTe2S", "space_group": "C2/m", "property": "band gap", "method": {"name": "HSE06, without phonons or spin–orbit coupling, but for the values that name the coupling", "program": "dft", "known_error": "In our tests on nine compounds of Cu with an early transition metal, HSE06 was usually too wide, by 0.3 eV on average, and in two such oxides of Ag it was within 0.25."}, "notes": ["HSE06's band edges were sought on its k-mesh, at points where the ground state's bands lie at or near their edges, and where its own levels pointed to a narrower gap. So a place that symmetry doesn't fix is usually taken from those bands, and is only rough.", "The change that spin–orbit coupling makes to the gap is from HSE06 made self-consistent with it.", "Coordinates of k are in the reciprocal axes of the conventional cell."], "values": {"band_gap_eV": 0.8, "gap_type": "indirect", "valence_top_at": "Γ", "conduction_bottom_at": "zone-boundary point k = (0, 0, 0.5)", "least_direct_gap_eV": 1.0, "least_direct_gap_at": "near k = (0.14, 0, 0.14)", "band_gap_with_spin_orbit_eV": 0.7, "least_direct_gap_with_spin_orbit_eV": 0.94}, "structure": {"cell": {"a": 19.664, "b": 4.011, "c": 7.251, "beta": 98.59}, "sites": [["Cu", "4i", 0.0419, 0, 0.1623], ["Cu", "4i", 0.2868, 0, 0.5774], ["Zr", "4i", 0.3614, 0, 0.9519], ["Te", "4i", 0.25, 0, 0.2182], ["Te", "4i", 0.4204, 0, 0.625], ["S", "4i", 0.0811, 0, 0.8781]], "relaxed_in": "r²SCAN", "starting_structure": "a calculated one from the Open Quantum Materials Database"}, "ground_state": {"method": "r²SCAN", "program": "dft", "energy_above_hull_meV_per_atom": 9, "band_gap_eV": 0.38, "band_gap_with_spin_orbit_eV": 0.32, "magnetic_order": "none"}, "run_times": {"this_property": ["HSE06 single point with band energies, 2 runs (12 atoms): 17 s (15 k-points, bands at 2 k-points) and 62 s (64 k-points, bands at 6 k-points) on 16 vCPUs (AMD EPYC).", "HSE06 single point (12 atoms, 64 k-points): 3.9 min on 16 vCPUs (AMD EPYC).", "HSE06+SOC single point with band energies (12 atoms, 15 k-points, bands at 2 k-points): 80 s on 32 vCPUs (AMD EPYC).", "Together these used 2.1 vCPU-hours."]}}